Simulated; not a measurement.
{"material": "In₀.₈₇₅Al₀.₁₂₅As₀.₃₇₅P₀.₆₂₅/ZnSe₀.₃₁₂₅Te₀.₆₈₇₅ on ZnSe₀.₃₁₂₅Te₀.₆₈₇₅(110)", "family": "junctions between semiconductors of different families", "design": {"substrate": "ZnSe0.3125Te0.6875", "face": "110", "first": "In0.875Al0.125As0.375P0.625", "second": "ZnSe0.3125Te0.6875"}, "junction": "In₀.₈₇₅Al₀.₁₂₅As₀.₃₇₅P₀.₆₂₅/ZnSe₀.₃₁₂₅Te₀.₆₈₇₅ on ZnSe₀.₃₁₂₅Te₀.₆₈₇₅(110)", "substrate": "ZnSe0.3125Te0.6875", "face": "110", "method": "VASP. Each layer is strained to the substrate's lattice and relaxed in r²SCAN+rVV10. Its band edges are HSE06's, plus the shift that spin–orbit coupling gives the valence edge in r²SCAN. A superlattice of the two, relaxed in r²SCAN, lines them up. An alloy's conduction edge is the centre of its lowest unfolded valley. Its valence edge comes from the centre of its cell's three top levels, split again by the standard three-band formula, with its parents' calculated splitting under this strain and the cell's own strength of spin–orbit coupling.", "check_against_measurements": {"summary": "Against 14 measured junctions between families, the barrier for holes missed by 0.38 eV on average and by up to 0.75. Ten have germanium or its tin alloy as one side, six of them from one laboratory, and all ten steps came out too large in size. Only two join a III–V to a II–VI, and both came out about 0.2 eV too small. The other two, with silicon and copper chloride, came out 0.6 eV too small, and silicon-rich layers were left out of these rules after that was seen. Ten were measured on (001), where the offset depends on the interface's make-up, and all were calculated on (110). Barriers for electrons missed by 0.34 on average, their changes were no better than predicting none, and the gaps weren't scored.", "properties": {"barrier for holes": {"bar": "missed, with values 0.38 eV off on average against a bar of 0.34, though its error in a change is 0.17 where predicting no change has 0.49", "least_change_taken_as_resolved": "0.65 eV"}}, "failed": {"barrier for electrons": "an error in a change of 0.34 eV, against a bar of 0.17 and 0.33 for predicting no change"}}, "limits": "The atoms are at rest and the interfaces abrupt. Each layer is taken as coherent and uniform, whether or not it could be grown so. This method's gaps are mostly too small, by up to about 0.3 eV in cubic III–V compounds, 0.5 in cubic II–VI ones and 0.9 in ZnO, so it can close a narrow gap that is really open. Real interfaces between families mix and dope each other, which is left out. Against the centre of the top levels in cells of 256 atoms, in r²SCAN without spin–orbit coupling, an alloy's valence edge was mostly within 0.04 eV, but up to 0.12 too low in alloys of very unlike anions, whose highest, partly localised level lay up to 0.18 above it. The small cell also mixes the valleys, so the conduction edge can lie 0.3 eV above the cell's lowest level, and is then uncertain by about 0.1.", "definition": "A barrier is the step in energy that a carrier meets in passing from the first layer into the second, as the mean of the superlattice's two interfaces. For electrons it is the second layer's conduction edge less the first's, and for holes the first layer's valence edge less the second's.", "barriers_eV": {"HSE06": {"electrons": 0.792, "holes": 0.15}, "HSE06 with spin–orbit coupling": {"electrons": 0.792, "holes": -0.049}}, "alignment_as_calculated": "of type II, with electrons in the first layer and holes in the second, whose edges lie 1.07 eV apart, though its smaller barrier is near enough to zero for the method's error to change the type", "first_layer": {"material": "In0.875Al0.125As0.375P0.625", "cell": "one special quasirandom structure of 32 atoms", "unstrained_a_by_Vegards_law_A": 5.908, "mean_strain_in_plane_percent": 0.69, "strain_along_growth_axis_percent": -0.52, "mean_tensile_stress_in_plane_GPa": 1.1, "mean_bond_lengths_A": {"Al–As": 2.463, "Al–P": 2.442, "In–As": 2.625, "In–P": 2.559}, "band_gap_eV": {"HSE06": 1.166, "HSE06 with spin–orbit coupling": 1.121}, "HSE06_valleys_above_conduction_edge_eV": {"Γ": [0.0], "L": [0.79, 0.78, 0.87, 0.87], "X": [1.03, 1.03, 1.03], "Δ": [1.09, 1.09, 1.11]}, "splitting_of_top_two_valence_bands_from_its_parents_under_this_strain_eV": 0.054, "small_cells_own_highest_level_above_the_valence_edge_eV": 0.017, "structure_before_relaxing": {"cell_A": [[8.413, 0.0, 0.0], [0.0, 11.898, 0.0], [0.0, 0.0, 8.321]], "symbols": ["In", "As", "In", "As", "Al", "As", "In", "As", "In", "As", "In", "P", "In", "P", "In", "P", "In", "As", "In", "P", "Al", "P", "In", "P", "In", "P", "In", "P", "In", "P", "In", "P"], "positions_A": [[0.0, 0.0, 1.04], [0.0, 1.487, 3.12], [2.103, 2.974, 3.12], [2.103, 4.462, 1.04], [0.0, 0.0, 5.2], [0.0, 1.487, 7.28], [2.103, 2.974, 7.28], [2.103, 4.462, 5.2], [0.0, 5.949, 1.04], [0.0, 7.436, 3.12], [2.103, 8.924, 3.12], [2.103, 10.411, 1.04], [0.0, 5.949, 5.2], [0.0, 7.436, 7.28], [2.103, 8.924, 7.28], [2.103, 10.411, 5.2], [4.207, 0.0, 1.04], [4.207, 1.487, 3.12], [6.31, 2.974, 3.12], [6.31, 4.462, 1.04], [4.207, 0.0, 5.2], [4.207, 1.487, 7.28], [6.31, 2.974, 7.28], [6.31, 4.462, 5.2], [4.207, 5.949, 1.04], [4.207, 7.436, 3.12], [6.31, 8.924, 3.12], [6.31, 10.411, 1.04], [4.207, 5.949, 5.2], [4.207, 7.436, 7.28], [6.31, 8.924, 7.28], [6.31, 10.411, 5.2]]}, "structure_after_relaxing": {"cell_A": [[8.413, 0.0, 0.0], [0.0, 11.898, 0.0], [0.0, 0.0, 8.312]], "symbols": ["In", "As", "In", "As", "Al", "As", "In", "As", "In", "As", "In", "P", "In", "P", "In", "P", "In", "As", "In", "P", "Al", "P", "In", "P", "In", "P", "In", "P", "In", "P", "In", "P"], "positions_A": [[-0.004, -0.087, 1.039], [-0.021, 1.377, 3.218], [2.105, 2.908, 3.146], [2.119, 4.439, 1.02], [-0.007, -0.081, 5.201], [-0.018, 1.381, 7.176], [2.153, 2.861, 7.237], [2.118, 4.494, 5.209], [-0.044, 5.95, 0.99], [-0.011, 7.493, 3.124], [2.151, 9.0, 3.16], [2.118, 10.394, 1.027], [-0.046, 5.961, 5.241], [-0.013, 7.496, 7.263], [2.105, 8.953, 7.235], [2.116, 10.571, 5.214], [4.212, -0.043, 0.99], [4.226, 1.372, 3.214], [6.305, 2.986, 3.143], [6.292, 4.437, 1.021], [4.215, -0.039, 5.243], [4.226, 1.371, 7.168], [6.261, 2.938, 7.24], [6.293, 4.484, 5.208], [4.248, 6.001, 1.037], [4.22, 7.494, 3.127], [6.265, 9.019, 3.161], [6.296, 10.395, 1.027], [4.25, 6.009, 5.196], [4.219, 7.495, 7.262], [6.308, 8.972, 7.234], [6.298, 10.572, 5.214]]}}, "second_layer": {"material": "ZnSe0.3125Te0.6875", "cell": "one special quasirandom structure of 32 atoms", "unstrained_a_by_Vegards_law_A": 5.949, "mean_strain_in_plane_percent": 0.0, "strain_along_growth_axis_percent": 0.1, "mean_tensile_stress_in_plane_GPa": 0.0, "mean_bond_lengths_A": {"Zn–Se": 2.486, "Zn–Te": 2.621}, "band_gap_eV": {"HSE06": 2.108, "HSE06 with spin–orbit coupling": 1.864}, "HSE06_valleys_above_conduction_edge_eV": {"Γ": [0.0], "L": [0.69, 0.7, 0.68, 0.7], "Δ": [1.05, 1.05, 1.04], "X": [1.06, 1.06, 1.05]}, "splitting_of_top_two_valence_bands_from_its_parents_under_this_strain_eV": 0.0, "small_cells_own_highest_level_above_the_valence_edge_eV": 0.027, "structure_before_relaxing": {"cell_A": [[8.413, 0.0, 0.0], [0.0, 11.898, 0.0], [0.0, 0.0, 8.413]], "symbols": ["Zn", "Se", "Zn", "Se", "Zn", "Te", "Zn", "Te", "Zn", "Te", "Zn", "Te", "Zn", "Te", "Zn", "Te", "Zn", "Te", "Zn", "Se", "Zn", "Te", "Zn", "Se", "Zn", "Se", "Zn", "Te", "Zn", "Te", "Zn", "Te"], "positions_A": [[0.0, 0.0, 1.052], [0.0, 1.487, 3.155], [2.103, 2.974, 3.155], [2.103, 4.462, 1.052], [0.0, 0.0, 5.258], [0.0, 1.487, 7.362], [2.103, 2.974, 7.362], [2.103, 4.462, 5.258], [0.0, 5.949, 1.052], [0.0, 7.436, 3.155], [2.103, 8.924, 3.155], [2.103, 10.411, 1.052], [0.0, 5.949, 5.258], [0.0, 7.436, 7.362], [2.103, 8.924, 7.362], [2.103, 10.411, 5.258], [4.207, 0.0, 1.052], [4.207, 1.487, 3.155], [6.31, 2.974, 3.155], [6.31, 4.462, 1.052], [4.207, 0.0, 5.258], [4.207, 1.487, 7.362], [6.31, 2.974, 7.362], [6.31, 4.462, 5.258], [4.207, 5.949, 1.052], [4.207, 7.436, 3.155], [6.31, 8.924, 3.155], [6.31, 10.411, 1.052], [4.207, 5.949, 5.258], [4.207, 7.436, 7.362], [6.31, 8.924, 7.362], [6.31, 10.411, 5.258]]}, "structure_after_relaxing": {"cell_A": [[8.413, 0.0, 0.0], [0.0, 11.898, 0.0], [0.0, 0.0, 8.421]], "symbols": ["Zn", "Se", "Zn", "Se", "Zn", "Te", "Zn", "Te", "Zn", "Te", "Zn", "Te", "Zn", "Te", "Zn", "Te", "Zn", "Te", "Zn", "Se", "Zn", "Te", "Zn", "Se", "Zn", "Se", "Zn", "Te", "Zn", "Te", "Zn", "Te"], "positions_A": [[-0.008, 0.096, 1.161], [-0.018, 1.579, 3.143], [2.012, 2.983, 3.067], [2.107, 4.468, 1.093], [0.001, 0.117, 5.159], [-0.016, 1.57, 7.385], [2.111, 3.089, 7.469], [2.106, 4.461, 5.234], [-0.004, 5.781, 1.063], [-0.016, 7.357, 3.143], [2.199, 8.786, 3.155], [2.098, 10.406, 1.084], [-0.101, 5.857, 5.263], [-0.014, 7.349, 7.39], [2.097, 8.894, 7.363], [2.098, 10.41, 5.225], [4.216, 0.027, 1.057], [4.223, 1.574, 3.144], [6.396, 3.061, 3.147], [6.307, 4.462, 1.085], [4.205, 0.052, 5.262], [4.225, 1.575, 7.386], [6.305, 3.163, 7.372], [6.302, 4.452, 5.227], [4.213, 5.845, 1.15], [4.223, 7.341, 3.139], [6.213, 8.808, 3.144], [6.318, 10.41, 1.085], [4.299, 5.92, 5.163], [4.224, 7.349, 7.384], [6.321, 8.919, 7.374], [6.315, 10.413, 5.226]]}}, "superlattice_before_relaxing": {"cell_A": [[8.413, 0.0, 0.0], [0.0, 11.898, 0.0], [0.0, 0.0, 33.466]], "symbols": ["In", "As", "In", "As", "Al", "As", "In", "As", "In", "As", "In", "P", "In", "P", "In", "P", "In", "As", "In", "P", "Al", "P", "In", "P", "In", "P", "In", "P", "In", "P", "In", "P", "In", "As", "In", "As", "Al", "As", "In", "As", "In", "As", "In", "P", "In", "P", "In", "P", "In", "As", "In", "P", "Al", "P", "In", "P", "In", "P", "In", "P", "In", "P", "In", "P", "Zn", "Se", "Zn", "Se", "Zn", "Te", "Zn", "Te", "Zn", "Te", "Zn", "Te", "Zn", "Te", "Zn", "Te", "Zn", "Te", "Zn", "Se", "Zn", "Te", "Zn", "Se", "Zn", "Se", "Zn", "Te", "Zn", "Te", "Zn", "Te", "Zn", "Se", "Zn", "Se", "Zn", "Te", "Zn", "Te", "Zn", "Te", "Zn", "Te", "Zn", "Te", "Zn", "Te", "Zn", "Te", "Zn", "Se", "Zn", "Te", "Zn", "Se", "Zn", "Se", "Zn", "Te", "Zn", "Te", "Zn", "Te"], "positions_A": [[8.409, 11.811, 1.039], [8.392, 1.377, 3.218], [2.105, 2.908, 3.146], [2.119, 4.439, 1.02], [8.406, 11.817, 5.201], [8.395, 1.381, 7.176], [2.153, 2.861, 7.237], [2.118, 4.494, 5.209], [8.37, 5.95, 0.99], [8.403, 7.493, 3.124], [2.151, 9.0, 3.16], [2.118, 10.394, 1.027], [8.368, 5.961, 5.241], [8.4, 7.496, 7.263], [2.105, 8.953, 7.235], [2.116, 10.571, 5.214], [4.212, 11.855, 0.99], [4.226, 1.372, 3.214], [6.305, 2.986, 3.143], [6.292, 4.437, 1.021], [4.215, 11.859, 5.243], [4.226, 1.371, 7.168], [6.261, 2.938, 7.24], [6.293, 4.484, 5.208], [4.248, 6.001, 1.037], [4.22, 7.494, 3.127], [6.265, 9.019, 3.161], [6.296, 10.395, 1.027], [4.25, 6.009, 5.196], [4.219, 7.495, 7.262], [6.308, 8.972, 7.234], [6.298, 10.572, 5.214], [8.409, 11.811, 9.351], [8.392, 1.377, 11.529], [2.105, 2.908, 11.458], [2.119, 4.439, 9.332], [8.406, 11.817, 13.513], [8.395, 1.381, 15.488], [2.153, 2.861, 15.549], [2.118, 4.494, 13.521], [8.37, 5.95, 9.301], [8.403, 7.493, 11.436], [2.151, 9.0, 11.472], [2.118, 10.394, 9.338], [8.368, 5.961, 13.552], [8.4, 7.496, 15.574], [2.105, 8.953, 15.546], [2.116, 10.571, 13.526], [4.212, 11.855, 9.302], [4.226, 1.372, 11.526], [6.305, 2.986, 11.455], [6.292, 4.437, 9.333], [4.215, 11.859, 13.555], [4.226, 1.371, 15.48], [6.261, 2.938, 15.552], [6.293, 4.484, 13.52], [4.248, 6.001, 9.348], [4.22, 7.494, 11.439], [6.265, 9.019, 11.472], [6.296, 10.395, 9.339], [4.25, 6.009, 13.508], [4.219, 7.495, 15.574], [6.308, 8.972, 15.546], [6.298, 10.572, 13.526], [8.406, 0.096, 17.784], [8.395, 1.579, 19.766], [2.012, 2.983, 19.691], [2.107, 4.468, 17.716], [0.001, 0.117, 21.783], [8.397, 1.57, 24.009], [2.111, 3.089, 24.093], [2.106, 4.461, 21.858], [8.409, 5.781, 17.687], [8.397, 7.357, 19.766], [2.199, 8.786, 19.778], [2.098, 10.406, 17.707], [8.312, 5.857, 21.886], [8.4, 7.349, 24.013], [2.097, 8.894, 23.986], [2.098, 10.41, 21.849], [4.216, 0.027, 17.68], [4.223, 1.574, 19.767], [6.396, 3.061, 19.77], [6.307, 4.462, 17.708], [4.205, 0.052, 21.886], [4.225, 1.575, 24.009], [6.305, 3.163, 23.995], [6.302, 4.452, 21.851], [4.213, 5.845, 17.773], [4.223, 7.341, 19.762], [6.213, 8.808, 19.767], [6.318, 10.41, 17.708], [4.299, 5.92, 21.786], [4.224, 7.349, 24.007], [6.321, 8.919, 23.998], [6.315, 10.413, 21.849], [8.406, 0.096, 26.205], [8.395, 1.579, 28.187], [2.012, 2.983, 28.112], [2.107, 4.468, 26.137], [0.001, 0.117, 30.204], [8.397, 1.57, 32.43], [2.111, 3.089, 32.514], [2.106, 4.461, 30.279], [8.409, 5.781, 26.108], [8.397, 7.357, 28.188], [2.199, 8.786, 28.199], [2.098, 10.406, 26.128], [8.312, 5.857, 30.308], [8.4, 7.349, 32.435], [2.097, 8.894, 32.408], [2.098, 10.41, 30.27], [4.216, 0.027, 26.102], [4.223, 1.574, 28.188], [6.396, 3.061, 28.191], [6.307, 4.462, 26.13], [4.205, 0.052, 30.307], [4.225, 1.575, 32.431], [6.305, 3.163, 32.417], [6.302, 4.452, 30.272], [4.213, 5.845, 26.195], [4.223, 7.341, 28.184], [6.213, 8.808, 28.189], [6.318, 10.41, 26.13], [4.299, 5.92, 30.207], [4.224, 7.349, 32.428], [6.321, 8.919, 32.419], [6.315, 10.413, 30.27]]}, "superlattice_after_relaxing": {"cell_A": [[8.413, 0.0, 0.0], [0.0, 11.898, 0.0], [0.0, 0.0, 33.466]], "symbols": ["In", "As", "In", "As", "Al", "As", "In", "As", "In", "As", "In", "P", "In", "P", "In", "P", "In", "As", "In", "P", "Al", "P", "In", "P", "In", "P", "In", "P", "In", "P", "In", "P", "In", "As", "In", "As", "Al", "As", "In", "As", "In", "As", "In", "P", "In", "P", "In", "P", "In", "As", "In", "P", "Al", "P", "In", "P", "In", "P", "In", "P", "In", "P", "In", "P", "Zn", "Se", "Zn", "Se", "Zn", "Te", "Zn", "Te", "Zn", "Te", "Zn", "Te", "Zn", "Te", "Zn", "Te", "Zn", "Te", "Zn", "Se", "Zn", "Te", "Zn", "Se", "Zn", "Se", "Zn", "Te", "Zn", "Te", "Zn", "Te", "Zn", "Se", "Zn", "Se", "Zn", "Te", "Zn", "Te", "Zn", "Te", "Zn", "Te", "Zn", "Te", "Zn", "Te", "Zn", "Te", "Zn", "Se", "Zn", "Te", "Zn", "Se", "Zn", "Se", "Zn", "Te", "Zn", "Te", "Zn", "Te"], "positions_A": [[8.409, 11.748, 1.108], [8.394, 1.341, 3.262], [2.104, 2.871, 3.143], [2.115, 4.387, 1.017], [8.406, 11.787, 5.252], [8.395, 1.358, 7.222], [2.152, 2.842, 7.262], [2.118, 4.46, 5.219], [8.375, 5.845, 1.2], [8.403, 7.5, 3.215], [2.147, 9.002, 3.164], [2.111, 10.34, 0.99], [8.366, 5.925, 5.299], [8.398, 7.459, 7.315], [2.101, 8.917, 7.26], [2.116, 10.544, 5.248], [4.21, 11.759, 1.142], [4.222, 1.342, 3.299], [6.305, 2.94, 3.137], [6.299, 4.399, 1.026], [4.213, 11.829, 5.313], [4.224, 1.351, 7.22], [6.261, 2.915, 7.26], [6.29, 4.449, 5.214], [4.246, 5.89, 1.206], [4.22, 7.498, 3.187], [6.269, 9.02, 3.166], [6.302, 10.347, 0.997], [4.249, 5.984, 5.244], [4.218, 7.461, 7.314], [6.309, 8.937, 7.263], [6.296, 10.545, 5.249], [8.409, 11.79, 9.403], [8.39, 1.335, 11.6], [2.106, 2.863, 11.499], [2.117, 4.403, 9.375], [8.409, 11.795, 13.609], [8.407, 1.335, 15.623], [2.142, 2.829, 15.556], [2.118, 4.472, 13.548], [8.368, 5.916, 9.353], [8.4, 7.471, 11.473], [2.15, 8.977, 11.485], [2.115, 10.369, 9.358], [8.365, 5.926, 13.579], [8.408, 7.38, 15.64], [2.099, 8.819, 15.467], [2.116, 10.538, 13.55], [4.21, 11.826, 9.343], [4.226, 1.328, 11.569], [6.303, 2.944, 11.481], [6.29, 4.404, 9.365], [4.211, 11.836, 13.613], [4.216, 1.355, 15.529], [6.275, 2.861, 15.517], [6.291, 4.458, 13.537], [4.245, 5.969, 9.406], [4.222, 7.47, 11.493], [6.265, 9.002, 11.491], [6.297, 10.372, 9.361], [4.25, 5.983, 13.57], [4.213, 7.388, 15.686], [6.315, 8.826, 15.48], [6.297, 10.538, 13.563], [8.41, 0.149, 17.732], [8.396, 1.626, 19.725], [2.017, 3.04, 19.653], [2.107, 4.516, 17.66], [0.002, 0.152, 21.729], [8.402, 1.592, 23.964], [2.114, 3.112, 24.049], [2.109, 4.496, 21.825], [8.411, 5.919, 17.473], [8.404, 7.36, 19.688], [2.214, 8.779, 19.8], [2.116, 10.457, 17.774], [8.311, 5.887, 21.823], [8.397, 7.383, 23.96], [2.094, 8.928, 23.977], [2.098, 10.441, 21.833], [4.213, 0.124, 17.497], [4.222, 1.611, 19.665], [6.391, 3.111, 19.746], [6.309, 4.513, 17.672], [4.206, 0.089, 21.798], [4.226, 1.594, 23.947], [6.308, 3.179, 23.976], [6.304, 4.479, 21.833], [4.212, 5.985, 17.589], [4.231, 7.342, 19.715], [6.215, 8.806, 19.776], [6.302, 10.467, 17.765], [4.306, 5.944, 21.748], [4.224, 7.389, 23.964], [6.321, 8.958, 23.983], [6.318, 10.446, 21.828], [8.403, 0.124, 26.158], [8.394, 1.616, 28.126], [2.012, 3.024, 28.062], [2.108, 4.5, 26.084], [-0.003, 0.116, 30.098], [8.382, 1.579, 32.305], [2.109, 3.091, 32.458], [2.105, 4.489, 30.236], [8.408, 5.816, 26.057], [8.399, 7.377, 28.152], [2.197, 8.812, 28.196], [2.097, 10.434, 26.119], [8.309, 5.89, 30.284], [8.393, 7.48, 32.367], [2.106, 9.036, 32.528], [2.094, 10.429, 30.27], [4.215, 0.057, 26.05], [4.22, 1.608, 28.144], [6.392, 3.097, 28.165], [6.306, 4.494, 26.096], [4.209, 0.05, 30.235], [4.239, 1.58, 32.365], [6.305, 3.228, 32.457], [6.305, 4.474, 30.26], [4.213, 5.881, 26.143], [4.221, 7.367, 28.139], [6.214, 8.829, 28.175], [6.316, 10.44, 26.117], [4.307, 5.94, 30.154], [4.229, 7.475, 32.312], [6.31, 9.07, 32.533], [6.319, 10.427, 30.258]]}, "run_times": ["r²SCAN+rVV10 relaxation of a strained layer in VASP, 2 runs (32 atoms): 1,107 to 1,656 s each on 16 vCPUs (AMD EPYC, Intel Xeon).", "r²SCAN and HSE06 levels of a strained layer in VASP, 2 runs (32 atoms): 1,339 to 1,697 s each on 16 vCPUs (AMD EPYC, Intel Xeon).", "r²SCAN levels of a strained layer, without and with spin–orbit coupling, in VASP, 2 runs (32 atoms): 712 to 824 s each on 16 vCPUs (AMD EPYC).", "r²SCAN relaxation of the superlattice in VASP, 2 runs (128 atoms): 4,911 to 5,481 s each on 60 vCPUs (Intel Xeon)."]}